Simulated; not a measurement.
{"formula": "ZrMnIr", "space_group": "Imma", "property": "surface energy and work function", "of": {"face": "(1 0 1)", "terminations": ["half a plane of Zr, with Mn at 0.52 Å beneath it as cut", "half a plane of Zr, with MnIr2 at 1.54 Å beneath it as cut"]}, "method": {"name": "r²SCAN on a slab", "program": "dft", "known_error": "In our r²SCAN tests on four faces of Fe and Ni, work functions were 0.25 to 1.0 eV too low, and Fe's mean surface energy matched measurement; other magnets' are untested."}, "notes": ["The slab was started in the crystal's magnetic order, and no other was tried at the face.", "The surface stress is rough: in our test on one face of a metal, it went from 0.8 to 1.9 N/m with the mesh and the thickness.", "The moments are sizes, for each element's outermost atoms, however deep those lie. Each is within a sphere whose radius is about 0.4 of its atom's shortest bond, so a change in that bond at the face changes the value by that alone.", "The cut leaves half of one plane on each side, and a face that ends in a whole plane can have very different values.", "The cut breaks 21.1 Zr–Ir (2.99 to 3.03 Å), 16.9 Zr–Mn (2.99 to 3.13 Å), 8.4 Mn–Ir (2.57 to 2.59 Å), 8.4 Zr–Zr (3.09 to 3.27 Å) and 4.2 Mn–Mn (2.46 to 2.57 Å) bonds per nm², for the two new faces together.", "The slab's two sides differ, so its energy and stress are their means, and any pair of numbers is in the order of the terminations.", "The slab is bare and stoichiometric. A learned potential (PET-OMat) chose its cut and starting positions, from which r²SCAN relaxed it, with its middle held. A reconstruction may have been missed, and no other thickness was tried.", "The values leave out spin–orbit coupling.", "The remaining notes are on the crystal's structure and ground state.", "r²SCAN can give a metal moments that are too large, or that the real one lacks, and can choose the wrong order.", "r²SCAN's large moments on Mn made several metals' volumes over 5% too large in our tests."], "caution": "The crystal's structure or ground state is in some doubt; see the notes after the results.", "structure": {"cell": {"a": 5.029, "b": 5.391, "c": 7.217}, "sites": [["Zr", "4e", 0, 0.25, 0.6259], ["Mn", "4c", 0.25, 0.25, 0.25], ["Ir", "4a", 0, 0, 0]], "relaxed_in": "r²SCAN", "starting_structure": "a calculated one from the Alexandria database", "slab": {"atoms": 96, "thickness_A": 16.5, "surface_cell": {"a": 8.8, "b": 10.78, "gamma": 90.0}}}, "values": {"mean_surface_energy_J_per_m2": 2.3, "work_function_eV": [3.96, 3.61], "mean_tensile_surface_stress_averaged_over_directions_N_per_m": 0.7, "outer_atoms_move_out_from_slab_middle_A": [{"Zr": -0.28}, {"Zr": -0.31}], "moment_within_spheres_of_topmost_atoms_μB": [{"Mn": 4.0}, {"Mn": 3.73}], "their_moment_within_spheres_in_the_crystal_μB": [{"Mn": 3.17}, {"Mn": 3.17}]}, "ground_state": {"method": "r²SCAN", "program": "dft", "energy_above_hull_meV_per_atom": 0, "magnetic_order": "antiferromagnetic"}, "notes_on_the_results": {"notes": ["Another cut of this face gives 2.21 J/m², as the mean of its two sides.", "Another cut of this face gives 2.36 J/m².", "The remaining notes are on the crystal's structure and ground state.", "In its magnetic order, a distortion shifts atoms by up to 0.03 Å, which is averaged out in the structure that is given."]}, "run_times": {"this_property": ["The learned potential PET-OMat, first guess at the structure, which DFT may not use (24 atoms): 12 s on 4 vCPUs (Intel Xeon).", "The learned potential PET-OMat, screening and relaxations of candidate slabs, 3 runs (at most 96 atoms): from 49 s (1 face) to 2.9 min (8 faces) on 16 vCPUs (AMD EPYC), summing to 5.6 min.", "r²SCAN relaxation in a fixed cell, 5 runs (spin-polarised, cell with vacuum): from 4.0 min (48 atoms, 28 k-points, 5 steps) to 20 min (48 atoms, 35 k-points, 9 steps) on 16 vCPUs, summing to 49 min.", "r²SCAN relaxation in a fixed cell (72 atoms, 16 k-points, spin-polarised, cell with vacuum, 8 steps): 16 s on one H100 GPU.", "r²SCAN relaxation in a fixed cell (96 atoms, 20 k-points, spin-polarised, cell with vacuum, 8 steps): 43 min on 32 vCPUs (Intel Xeon).", "r²SCAN single point, 7 runs (spin-polarised): from 2.5 min (24 atoms, 576 k-points) to 14 min (48 atoms, 66 k-points, cell with vacuum) on 16 vCPUs, summing to 41 min.", "r²SCAN single point, 3 runs (spin-polarised): from 7 s (24 atoms, 594 k-points) to 12 s (48 atoms, 77 k-points, cell with vacuum) on one H100 GPU, summing to 30 s.", "r²SCAN single point (96 atoms, 42 k-points, spin-polarised, cell with vacuum): 25 min on 32 vCPUs (Intel Xeon).", "Together these used 62 vCPU-hours and 46 s of an H100.", "These runs were for 7 cuts of its faces together."]}}